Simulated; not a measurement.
{"formula": "Zn2Si2AsP3", "space_group": "C2", "property": "surface energy and band edges", "of": {"face": "(1 0 0)", "terminations": ["half a plane of AsP, with ZnSi at 1.35 Å beneath it as cut", "half a plane of AsP, with ZnSi at 1.35 Å beneath it as cut"]}, "method": {"name": "r²SCAN on a slab, with HSE06 for the band edges that are marked so", "program": "dft", "known_error": "In our tests on ten faces, ionisation energies were on average 0.4 eV off in HSE06 and 0.8 in r²SCAN, and up to 1.1 and 1.7 too low (MgO), and seven faces' affinities 0.3 and 0.4 eV off on average, and up to 0.9 and 1.2; the surface energy is untested."}, "notes": ["The band edges are the crystal's own, and leave out the face's states in the gap, which either side may hold.", "The cut leaves half of one plane on each side, and a face that ends in a whole plane can have very different values.", "The cut breaks 3.4 Si–As (2.35 Å), 3.4 Si–P (2.26 Å), 3.4 Zn–As (2.44 Å) and 3.4 Zn–P (2.36 Å) bonds per nm², for the two new faces together.", "The slab's two sides end in the same planes, but their atoms may lie differently, so its energy and stress are their means, and any pair of numbers has one for each.", "The slab is bare and stoichiometric. A learned potential (PET-OMat) chose its cut and starting positions, from which r²SCAN relaxed it, with its middle held. A reconstruction may have been missed.", "The remaining notes are on the crystal's structure and ground state.", "The gap in r²SCAN is typically 20 to 30% too narrow, by our tests."], "caution": "Some of these results are doubtful; see the notes after them.", "values": {"mean_surface_energy_J_per_m2": 1.16, "ionisation_energy_eV": [5.73, 5.73], "electron_affinity_eV": [4.24, 4.24], "ionisation_energy_hse06_eV": [6.0, 6.0], "electron_affinity_hse06_eV": [4.11, 4.11], "empty_surface_states_below_conduction_bottom_eV": 0.61, "mean_tensile_surface_stress_averaged_over_directions_N_per_m": 1.5, "outer_atoms_move_out_from_slab_middle_A": [{"As": 0.11, "P": 0.05}, {"P": 0.05, "As": 0.11}]}, "structure": {"cell": {"a": 11.868, "b": 5.424, "c": 5.442, "beta": 116.99}, "sites": [["Zn", "4c", 0.1287, 0, 0.8703], ["Si", "4c", 0.1268, 0.5136, 0.3822], ["As", "2a", 0, 0.2696, 0], ["P", "2b", 0, 0.7427, 0.5], ["P", "4c", 0.2499, 0.7595, 0.268]], "relaxed_in": "r²SCAN", "starting_structure": "a calculated one from the Materials Project", "slab": {"atoms": 64, "thickness_A": 21.2, "surface_cell": {"a": 5.44, "b": 10.85, "gamma": 90.0}}}, "ground_state": {"method": "r²SCAN", "program": "dft", "energy_above_hull_meV_per_atom": 4, "magnetic_order": "none"}, "notes_on_the_results": {"notes": ["Relaxing forms new As–P bonds of 2.40 Å.", "It moves Si atoms by up to 1.0 Å, so the values are of a face that has rearranged, and may no longer end as it was cut.", "Another cut of this face gives 1.25 J/m²."]}, "run_times": {"this_property": ["The learned potential PET-OMat, first guess at the structure, which DFT may not use (8 atoms): 11 s on 4 vCPUs (AMD EPYC).", "The learned potential PET-OMat, screening and relaxations of candidate slabs, 3 runs (at most 128 atoms): from 43 s (1 face) to 4.5 min (15 faces) on 16 vCPUs, summing to 6.0 min.", "r²SCAN single point, 22 runs: from 13 s (48 atoms, 6 k-points, cell with vacuum) to 2.2 min (32 atoms, 100 k-points, cell with vacuum) on 16 vCPUs (AMD EPYC), summing to 17 min.", "r²SCAN single point, 8 runs: from 14 s (8 atoms, 80 k-points) to 32 s (24 atoms, 16 k-points, cell with vacuum) on 4 vCPUs, summing to 2.9 min.", "r²SCAN relaxation in a fixed cell, 2 runs (24 atoms, 9 k-points, cell with vacuum): 44 s (5 steps) and 55 s (4 steps) on 4 vCPUs (Intel Xeon).", "r²SCAN relaxation in a fixed cell, 8 runs (cell with vacuum): from 28 s (40 atoms, 9 k-points, 5 steps) to 89 s (64 atoms, 15 k-points, 5 steps) on 16 vCPUs (AMD EPYC), summing to 6.6 min.", "r²SCAN single point with band energies, 5 runs (cell with vacuum): from 48 s (40 atoms, 16 k-points, bands at 20 k-points) to 2.4 min (64 atoms, 18 k-points, bands at 22 k-points) on 16 vCPUs (AMD EPYC), summing to 8.2 min.", "r²SCAN single point with band energies, 2 runs (8 atoms, bands at 1 k-point): 8 s (48 k-points) and 13 s (5×5×5 k-mesh) on 4 vCPUs (AMD EPYC).", "HSE06 single point with band energies (8 atoms, 5×5×5 k-mesh, bands at 3 k-points): 33 s on 16 vCPUs (AMD EPYC).", "HSE06 single point, 5 runs (cell with vacuum): from 1.8 min (24 atoms, 4 k-points) to 30 min (48 atoms, 6 k-points) on 16 vCPUs (AMD EPYC), summing to 78 min.", "Together these used 32 vCPU-hours.", "These runs were for 6 cuts of its faces together."]}}